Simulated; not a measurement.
{"formula": "K2CeScTe4", "space_group": "P2/m", "property": "orbital make-up of the electronic states", "method": {"name": "r²SCAN+rVV10, with Löwdin's projections of the states", "program": "our DFT code", "known_error": "In our tests on 61 crystals, our DFT code and VASP agreed within 0.05 eV on a centre and 1 point on a share nine times in ten, but another choice of orbitals often changes a share by 10 to 60% of itself, and typically moves a centre by 0.1 eV, or by 0.3 for an early metal's d and 0.7 for a metal's p."}, "notes": ["Our DFT code projects the states on free atoms' orbitals, made orthogonal by Löwdin's method, and our own script averages over energy, so counts and shares are approximate.", "A shell's centre is the mean energy of the middle 80% of its filled states, over all its element's atoms, and its marks are the means around their 10% and 90% points. Its count includes its share of the bonds, so a formally empty shell has one too.", "Energies are from the valence-band top, and states are counted down to −12 eV, or −17 for K 3p, Ce 5d, Sc 3d, Te 5s and Te 5p. A shell may have gaps between its marks, so its centre is a mean and needn't be a level. Weight in a distant band can pull a mark far out, and the centre too.", "The shares of the highest filled and the lowest empty state are means over any states that are degenerate with them. Those within 0.3 eV can differ, since a flatter band nearby can outweigh that state.", "The rest of the states lies in shells that aren't named, such as most elements' outer s, or in no orbital, as between the atoms. Most metals' empty p shells aren't projected on, so their neighbours' counts and shares take in part of that weight.", "The d shells of Ce and Sc are wide enough to take in part of the neighbours' states, so their weight in the filled states can be too high.", "These states are calculated without spin–orbit coupling, which would split Ce 4f and Te 5p.", "The remaining notes are on the crystal's structure and ground state.", "r²SCAN leaves the 4f electron of trivalent Ce at the Fermi level, which can make an insulator a metal. A partly filled 4f shell has several states in r²SCAN, and a calculation can end in one that is up to 0.1 eV per atom above the lowest.", "Beside the open 4f shell of trivalent Ce, Eu or Yb, the gap in r²SCAN+rVV10 usually opens at the 4f levels, and was 4 to 8 times too narrow in our tests on five oxides.", "r²SCAN+rVV10 can choose the wrong magnetic order, or give one to a crystal that really has none."], "caution": "The crystal's structure or ground state is in some doubt; see the notes after the results.", "values": {"filled_shells": {"K 3p": {"electrons_per_atom": 6.0, "centre_eV": -14.5, "lower_mark_eV": -14.7, "upper_mark_eV": -14.3}, "Ce 5d": {"electrons_per_atom": 1.8, "centre_eV": null, "lower_mark_eV": null, "upper_mark_eV": -1.7}, "Ce 4f": {"electrons_per_atom": 1.2, "centre_eV": -0.18, "lower_mark_eV": -1.6, "upper_mark_eV": 0.0}, "Sc 3d": {"electrons_per_atom": 1.6, "centre_eV": -2.45, "lower_mark_eV": null, "upper_mark_eV": -1.8}, "Te 5s": {"electrons_per_atom": 1.7, "centre_eV": -10.75, "lower_mark_eV": -11.1, "upper_mark_eV": -10.4}, "Te 5p": {"electrons_per_atom": 4.8, "centre_eV": -2.34, "lower_mark_eV": -3.5, "upper_mark_eV": -1.3}}, "shares_within_0.3_eV_of_the_valence_band_top_percent": {"Ce 4f": 99}, "shares_within_0.3_eV_of_the_conduction_band_bottom_percent": {"Ce 4f": 41, "Sc 3d": 39, "Ce 5d": 10, "Te 5p": 3, "the rest": 6}, "shares_of_the_highest_filled_state_percent": {"Ce 4f": 100}, "shares_of_the_lowest_empty_state_percent": {"Sc 3d": 56, "Ce 5d": 28, "Te 5p": 5, "the rest": 10}}, "structure": {"cell": {"a": 7.753, "b": 4.459, "c": 8.483, "beta": 107.6}, "sites": [["K", "1a", 0, 0, 0], ["K", "1e", 0.5, 0.5, 0], ["Ce", "1f", 0, 0.5, 0.5], ["Sc", "1g", 0.5, 0, 0.5], ["Te", "2m", 0.2569, 0, 0.7135], ["Te", "2n", 0.2823, 0.5, 0.2958]], "relaxed_in": "r²SCAN+rVV10", "starting_structure": "a calculated one from the Alexandria database"}, "ground_state": {"method": "r²SCAN+rVV10", "program": "our DFT code", "energy_above_hull_meV_per_atom": 23, "magnetic_order": "antiferromagnetic", "kind_of_order_is_decided_in_this_method": false}, "notes_on_the_results": {"notes": ["Part of Ce 5d lies far down, among the s bands, which pull its lower mark down to −9.7 eV, and can pull its centre too, which comes out at −3.16 eV, so neither is given as a value.", "Part of Sc 3d lies far down, among the s bands, which pull its lower mark down to −6.4 eV, so that isn't given as a value.", "The highest energy at which K 3p holds most of the states is −14.25 eV, and the next band begins 2.70 eV above that.", "The remaining notes are on the crystal's structure and ground state.", "The magnetic order is undecided, since the lowest states are too close to rank with confidence."]}, "run_times": {"this_property": ["Our DFT code, r²SCAN+rVV10 single point with density of states (16 atoms, 4×4×4 k-mesh, 392-point k-mesh for the density of states, spin-polarised): 7.2 min on 16 vCPUs (Intel Xeon)."]}}